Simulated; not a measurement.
{"material": "Fe₃Sn₂ with Pt on 5 of 12 Fe sites and Ga on 3 of 8 Sn sites", "family": "alloyed compounds of solder joints and wire bonds", "design": {"compound": "Fe3Sn2", "pad_additive": "Pt", "pad_percent": 40, "solder_additive": "Ga", "solder_percent": 40}, "formula": "Fe7Pt5Sn5Ga3", "started_from": "a structure of the plain compound from a list of calculated crystals, which a learned potential may have relaxed", "space_group_of_that_start": "R-3m", "method": "r²SCAN, at 0 K, with the cell and atoms relaxed and without spin–orbit coupling", "check_against_measurements": {"summary": "For plain compounds the change of volume passed its check against diffraction, where differences between two missed by 1.6 percentage points (root mean square, 106 crystals), or 2.1 for those of Fe and Co (19). So did an additive's effect on it in alloys without Fe or Co, missing by 0.8 in 10 series. The heat was compared with calorimetry on 52 crystals, and on 11 additions, whose effects it missed by 3.7 kJ for each mole of atoms, against a bar of 2.5, and the energy above rivals is unchecked.", "properties": {"change of volume": {"bar": "missed, with an error in an additive's effect of 1.01 percentage points in alloys with Fe or Co, the only ones that missed, against a bar of 1 and 1.7 for predicting no change", "least_change_taken_as_resolved": "2.2 percentage points"}, "heat of reaction": {"bar": "missed, with an error in a change of 11 kJ for each mole of atoms, against a bar of 8 and 27 for predicting no change", "least_change_taken_as_resolved": "11.1 kJ/mol of atoms"}}}, "warnings": "The compound is in the lowest of the ordered structures that were tried, which isn't always the one that is known, and it may form only when hot or under pressure. Most measured compounds of Cu, Ni, Fe and Co give out more heat than is calculated, so a positive heat needn't mean that one doesn't form. The rivals are the elements and a list of binary compounds, calculated in the same way, with no solid solutions or ternary compounds. Phonons aren't tested.", "volume_change_on_forming_from_the_solid_elements_percent": -3.69, "heat_of_formation_kJ_per_mole_of_atoms": -24.01, "energy_above_its_rivals_kJ_per_mole_of_atoms": 15.29, "rivals_lowest_mixture_by_shares_of_the_atoms": {"Fe3Ga": 0.467, "Pt2Sn3": 0.083, "PtGa2": 0.05, "PtSn": 0.4}, "largest_move_of_an_atom_on_relaxing_angstrom": 0.46, "largest_strain_of_the_cells_shape_percent": 2.5, "passes_the_test_of_stability": false, "test_of_stability": "On relaxing, no atom moves by over 0.6 Å and the cell's shape strains by at most 12%. The crystal also lies at most 5 kJ for each mole of atoms above its rivals, or, if the compound without additives already lies above its own rivals, at most 5 kJ more than that.", "volume_cubic_angstrom_per_atom": 17.057, "density_g_per_cm3": 10.558, "structure_before_relaxing": {"cell_angstrom": [[5.2829, 0.0, 0.0], [-2.6414, 6.7856, 0.0], [0.0, -2.0564, 8.9161]], "symbols": ["Fe", "Fe", "Fe", "Fe", "Fe", "Fe", "Ga", "Sn", "Sn", "Sn", "Pt", "Pt", "Pt", "Fe", "Pt", "Pt", "Sn", "Sn", "Ga", "Ga"], "fractional_positions": [[0.56887, 0.65916, 0.69676], [0.32958, 0.65916, 0.93605], [0.09029, 0.65916, 0.69676], [0.40971, 0.34084, 0.80324], [0.93113, 0.34084, 0.80324], [0.17042, 0.34084, 0.56395], [0.84303, 0.68606, 0.94768], [0.65697, 0.31394, 0.55232], [0.50456, 0.00911, 0.83485], [0.99544, 0.99089, 0.66515], [0.06887, 0.65916, 0.19676], [0.82958, 0.65916, 0.43605], [0.59029, 0.65916, 0.19676], [0.90971, 0.34084, 0.30324], [0.43113, 0.34084, 0.30324], [0.67042, 0.34084, 0.06395], [0.34303, 0.68606, 0.44768], [0.15697, 0.31394, 0.05232], [0.00456, 0.00911, 0.33485], [0.49544, 0.99089, 0.16515]]}, "structure_after_relaxing": {"cell_angstrom": [[5.3948, 0.1024, -0.0226], [-2.5644, 6.8813, 0.1039], [-0.0796, -1.9799, 9.0988]], "symbols": ["Fe", "Fe", "Fe", "Fe", "Fe", "Fe", "Ga", "Sn", "Sn", "Sn", "Pt", "Pt", "Pt", "Fe", "Pt", "Pt", "Sn", "Sn", "Ga", "Ga"], "fractional_positions": [[0.5901, 0.66572, 0.71428], [0.3558, 0.67899, 0.93542], [0.10664, 0.64836, 0.70731], [0.38845, 0.35099, 0.7951], [0.91987, 0.33918, 0.79566], [0.13031, 0.31775, 0.55789], [0.84164, 0.65812, 0.94338], [0.64132, 0.32018, 0.55462], [0.50256, 0.00588, 0.8273], [0.99877, 0.99572, 0.67939], [0.10917, 0.70512, 0.18473], [0.86058, 0.6884, 0.45774], [0.61824, 0.70486, 0.18379], [0.89306, 0.32802, 0.30984], [0.37144, 0.27926, 0.3041], [0.66406, 0.3109, 0.04901], [0.347, 0.65661, 0.4386], [0.17586, 0.34546, 0.05911], [-0.02, -0.00106, 0.33906], [0.50508, 1.00154, 0.16369]]}, "additives_sites": "One ordered arrangement, the lowest that the learned potential PET-MAD found on relaxing candidates. It also gave the starting volume.", "moments_from_a_parallel_start_bohr_magnetons": [2.71, 2.76, 2.81, 2.76, 2.75, 2.72, -0.07, -0.07, -0.05, -0.05, 0.03, -0.01, -0.02, 2.94, 0.04, 0.05, -0.05, -0.04, -0.04, -0.03], "run_times": ["search of arrangements with the learned potential PET-MAD (20 atoms): 113 s on 16 vCPUs (AMD EPYC).", "r²SCAN relaxation of the cell, 2 runs (20 atoms): 3,735 to 4,846 s each on 16 vCPUs (Intel Xeon).", "r²SCAN relaxation of the cell, 2 runs (20 atoms): 1,975 to 2,426 s each on 60 vCPUs (Intel Xeon)."]}